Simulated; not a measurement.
{"formula": "BaMnO2I", "space_group": "Cmcm", "property": "magnetic ordering temperature, exchange couplings and magnons", "method": {"name": "r²SCAN linear response, with a classical Monte Carlo", "program": "The DFT code and UppASD 6.0.2"}, "notes": ["These values belong to the calculated collinear order, which may well not be the real one, and another order would have others.", "The spins are turned slightly, with all the electrons free to relax, and the energy is mapped on E = −Σ J e·e over pairs of unit vectors, so a positive J favours parallel spins.", "The response leaves out the U with which the crystal was relaxed.", "The model leaves out anisotropy, which can hold a collinear order against a small gain.", "The Curie–Weiss temperature is much rougher than an ordering temperature, and can have the wrong sign where couplings compete.", "A coupling's neighbours are the number of such pairs that an atom of its first site has, on average.", "With the same couplings, quantum spins S would have mean-field and Curie–Weiss temperatures (S + 1)/S times as large as these classical ones.", "The values leave out spin–orbit coupling.", "The remaining notes are on the crystal's structure and ground state.", "In our tests on oxides, the gap in r²SCAN with a U missed measured ones by 0.5 eV on average, and was about as often too wide as too narrow.", "With spin–orbit coupling a gap in r²SCAN+U+rVV10 is usually too narrow, so it needn't be nearer the real one than the gap without.", "r²SCAN+U+rVV10 can choose the wrong magnetic order, or give one to a crystal that really has none."], "caution": "Some of these results are doubtful; see the notes after them.", "structure": {"cell": {"a": 6.122, "b": 13.893, "c": 5.559}, "sites": [["Ba", "4c", 0, 0.107, 0.25], ["Mn", "4c", 0, 0.4949, 0.25], ["O", "8e", 0.2895, 0, 0], ["I", "4c", 0, 0.7361, 0.25]], "relaxed_in": "r²SCAN+U+rVV10 (U = 1.7 eV on Mn)", "starting_structure": "a calculated one from the Alexandria database"}, "values": {"neel_temperature_K": null, "mean_field_temperature_K": 204, "curie_weiss_temperature_K": -219, "model_keeps_the_order": false, "magnon_bandwidth_meV": null, "mean_spins_with_what_they_induce_μB": {"Mn": 3.96}, "chief_couplings": [{"pair": "Mn–Mn", "distance_Å": 2.78, "neighbours": 2, "spins": "opposed", "J_meV": -27.0}, {"pair": "Mn–Mn", "distance_Å": 5.56, "neighbours": 2, "spins": "parallel", "J_meV": -0.7}, {"pair": "Mn–Mn", "distance_Å": 7.59, "neighbours": 4, "spins": "parallel", "J_meV": -0.09}]}, "ground_state": {"method": "r²SCAN+U+rVV10", "program": "dft", "energy_above_hull_meV_per_atom": 1, "magnetic_order": "antiferromagnetic"}, "notes_on_the_results": {"notes": ["In this calculation it is an insulator.", "All of one atom's couplings add up to: Mn +52.5 meV. In such a sum each counts as positive where it favours this order. The model fades them out between 7 and 14 Å, and each sum is of the faded ones, though the chief couplings are given whole. In the model, parallel spins lie 55 meV per spin above this order, with the structure held.", "Cooled in UppASD, the model ends in a spiral or canted state, 0.13 meV per spin below this order. That gain is 0.5% of the cooled state's energy. In that state the Mn–Mn pairs at 7.59 Å that are parallel in this order have a mean cosine of 0.00, and the Mn–Mn pairs at 8.21 Å that are opposed in this order have a mean cosine of −0.01.", "In a classical Monte Carlo (UppASD) the cooled state orders at 7.2 K, against 204 K in mean field. Since that state isn't the collinear order that was calculated, only the mean-field figure, which is nearly the same for both, is given as a value. Its couplings of over a twentieth of the strongest join the spins only into chains. The Monte Carlo's figure then rests on what little holds the order together, and on the shape of the sample that was simulated, so it isn't given as a value. Whether and where the real crystal orders would also depend on quantum fluctuations and on the anisotropy, which is left out.", "The response is on a k-mesh of 90 points, with a smearing of 0.05 eV.", "For Cr, Mn, Fe and Ni, r²SCAN's couplings are usually too strong (judging by Alaei et al., arXiv:2504.15764). Classical spins order too low, which partly hides that in the temperature."]}, "run_times": {"this_property": ["r²SCAN single point (10 atoms, 64 k-points, spin-polarised, light settings): 58 s on 4 vCPUs (Intel Xeon).", "r²SCAN single point with exchange couplings (10 atoms, 90 k-points, spin-polarised): 2.3 min on 16 vCPUs (Intel Xeon).", "UppASD, classical Heisenberg Monte Carlo temperature scan with the model's ground state (2 spins and 96 couplings per cell, supercells of some thousands of spins): 1.9 min on 2 vCPUs (AMD EPYC).", "Together these used 45 vCPU-minutes."]}}